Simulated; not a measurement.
{"material": "amorphous Co₇₅B₁₉C₆", "nominal_atomic_percent": {"B": 19.0, "C": 6.0, "Co": 75.0}, "how_its_cells_were_made": "The learned potential PET-OMat-S 1.0 cooled 4 melts of about 100 atoms (starting temperature 2400 to 2600 K) at 65 to 71 K/ps, with its pressure corrected to DFT's, to 45% of their starting temperature, and then to 300 K in a few ps. VASP, in r²SCAN at one k-point, with collinear spin from a ferromagnetic start, then relaxed each glass's atoms and volume at 0 K. So fast a quench leaves more disorder than a real glass has, and the composition may really crystallise or unmix.", "cell": "Number 1 of 4. One cell's values scatter about the glass's.", "atoms_in_the_cell": {"B": 19, "C": 6, "Co": 75}, "structure": {"method": "A learned potential's quench, relaxed in r²SCAN by VASP.", "cubic_cell_side_angstrom": 9.844, "positions_angstrom": {"B": [[9.52, 0.82, 1.44], [7.46, 3.75, 1.18], [5.67, 5.28, 9.03], [1.58, 3.53, 1.82], [5.42, 0.68, 2.44], [6.45, 7.92, 3.15], [3.08, 0.97, 9.14], [1.04, 8.28, 9.65], [5.24, 8.07, 7.12], [5.2, 2.47, 6.2], [7.71, 2.73, 9.51], [8.06, 8.5, 2.77], [0.58, 4.63, 8.04], [0.65, 5.72, 6.62], [3.18, 8.3, 2.12], [6.39, 1.91, 3.29], [8.55, 3.06, 6.4], [3.94, 1.06, 6.28], [0.3, 1.3, 8.13]], "C": [[7.57, 6.58, 6.04], [4.95, 4.55, 2.81], [3.68, 4.71, 5.96], [7.57, 9.24, 9.46], [1.55, 2.64, 4.91], [1.53, 6.74, 3.93]], "Co": [[9.26, 3.07, 8.31], [2.36, 4.94, 4.73], [1.89, 7.16, 5.85], [9.76, 6.49, 0.8], [9.7, 1.66, 5.12], [2.33, 0.91, 4.74], [1.27, 0.61, 9.75], [6.41, 6.42, 7.55], [4.09, 6.78, 8.47], [6.54, 9.14, 1.41], [4.71, 1.34, 4.35], [4.3, 6.49, 5.89], [3.37, 4.7, 1.82], [0.8, 9.28, 5.8], [1.27, 5.47, 2.45], [5.88, 5.11, 1.22], [5.81, 8.17, 9.28], [0.58, 3.53, 3.55], [4.8, 0.91, 0.45], [8.7, 0.98, 9.52], [3.05, 2.9, 6.04], [6.47, 0.9, 8.73], [1.34, 8.96, 1.68], [8.37, 9.36, 5.42], [1.88, 2.82, 8.35], [4.36, 9.62, 8.01], [3.76, 8.91, 5.76], [7.29, 8.78, 7.49], [2.48, 5.12, 7.37], [9.2, 7.4, 6.48], [4.67, 8.74, 3.48], [8.54, 2.09, 3.12], [1.21, 1.53, 2.4], [8.7, 4.97, 2.35], [4.32, 2.17, 8.07], [8.34, 1.12, 7.06], [6.87, 3.06, 7.53], [3.31, 6.63, 3.27], [0.12, 5.77, 4.71], [6.89, 0.06, 3.77], [4.92, 4.42, 7.3], [8.24, 7.23, 8.96], [5.61, 6.16, 3.55], [6.2, 7.92, 5.37], [0.63, 3.72, 6.19], [5.94, 0.43, 6.28], [7.44, 6.86, 1.55], [7.92, 6.78, 4.16], [2.91, 2.47, 0.69], [6.97, 2.29, 5.17], [4.84, 2.7, 2.12], [6.99, 1.76, 1.35], [6.62, 5.0, 5.54], [7.74, 4.94, 9.38], [4.78, 7.2, 1.38], [8.56, 5.13, 7.05], [9.48, 2.98, 1.05], [3.33, 0.55, 2.36], [9.77, 9.09, 8.09], [9.53, 9.75, 3.35], [8.93, 8.77, 0.91], [8.47, 4.04, 4.64], [4.77, 3.89, 4.62], [2.16, 0.76, 7.26], [2.08, 8.62, 3.86], [9.82, 7.43, 2.95], [6.74, 3.82, 3.11], [2.29, 8.3, 7.92], [2.42, 6.77, 0.62], [2.87, 2.84, 3.39], [5.72, 3.23, 9.63], [3.71, 4.59, 9.42], [1.33, 4.6, 0.07], [3.32, 8.92, 0.18], [0.7, 6.64, 8.42]]}}, "density": {"method": "The volume that VASP's r²SCAN gave after the learned potential's quench.", "known_error": "Against 31 measured amorphous metals it was 3% high on average, and its root-mean-square error in a change was 9%.", "g_per_cm3": 8.18}}